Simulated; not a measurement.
{"property": "formation energy and charge levels of a defect in a 2D semiconductor or insulator", "host": "monolayer GaS (GaSe type)", "formula": "GaS", "defect": "an adatom of Ag", "symbol": "Ag_ad", "series": ["Adatoms on monolayer GaS, with what is put in changing", "Monolayers with Ag as an adatom, with the host changing"], "method": "Plane-wave PAW DFT in our DFT code, on a free-standing monolayer that repeats only in its plane, with no symmetry and no vibrations. r²SCAN+rVV10 made 81 rough relaxations in a cell of 48 sites at one k-point, from different sites, remade bonds, random moves and net spins, and from the lowest neutral shapes among 120 relaxations in a learned potential. The search had no starts from the learned potential PET-MAD. In 3,051 other cases its starts gave a neutral form over 0.1 eV (4% of a typical gap) below the other first starts' in 1.0%, and such a form of another defect in 2.4%. That test covered only neutral states. r²SCAN+rVV10 relaxed the lowest few at each charge in the main cell of 144 sites at Γ, and HSE06, which has no dispersion here, relaxed the lowest few of those, and each charge's shape at the next. r²SCAN+rVV10 also tried HSE06's lowest. rev-vdW-DF2 relaxed only r²SCAN+rVV10's lowest, or failing that HSE06's. Each of these three functionals has its own lattice, which is held. Forces were brought under 0.025 eV/Å. The charges from −2 to +2 were tried. The screened hybrid is a single point on HSE06's structure. It is r²SCAN with a share of exact exchange that follows the sheet's calculated screening, from 15% at short range to 100% at long range. Spin–orbit coupling is only in the values that name it, which are single points with any moment along the normal. Each listed charge's lowest state in the main cell was tested by our DFT code's search for lower electronic states. A charged cell is corrected to a lone defect by our own form of the dielectric-slab correction (after Komsa and others, Phys. Rev. X 4, 031044), with r²SCAN+rVV10's static polarisabilities and the far atoms' potentials.", "lab_check_and_known_error": "This kind missed its lab check for levels, sites and ionisation energies, and passed it for the type of doping. The levels were measured by tunnelling in Mo and W dichalcogenides on substrates, while these sheets are free, and are themselves uncertain by 0.1 to 0.35 eV. With spin–orbit shifts added, HSE06's one-electron levels missed 21 measured depths by 0.30 eV on average (14% of the gap, against a mark of 10%), mostly by being shallower, and ordered 87% of clearly different pairs rightly. Its charge transition levels missed 12 by 0.29 eV (15%), the screened hybrid's by 0.27 (14%), and both ordered only 55% rightly. HSE06 had the measured type of doping in 24 of 26 cases, and the site, shape or spin in 10 of 14, some of them measured on thicker crystals, and two hosts' ionisation energies missed by 3% on average. Before doubtful measurements were set aside those were 25 of 29, 10 of 15 and, for three hosts, 6%. No formation energy was checked against a measurement. In r²SCAN+rVV10, and mostly in Mo and W dichalcogenides, a cell about twice as large moved formation energies and levels by 0.02 eV on average (under 1% of the mean energy or gap), though a shallow carrier's can move by 0.2. In that functional VASP repeated 49 formation energies to 0.02 eV on average (0.7% of their mean size), and 99 levels to under 0.01 eV (0.3% of the gap). In 59 cases from across this kind, a search with three times the starts found an HSE06 state that was over 0.1 eV lower (4% of a typical gap) at 10 of 195 charges, by up to 0.85 eV, though at none in a Mo or W dichalcogenide.", "definitions": "A defect counts as named while its guests stay near their sites and no other atom leaves its own by most of a bond. Other defects of the same atoms, such as swaps, weren't searched in full. Charge transition levels are thermodynamic, between the lowest shapes and spins found at each charge, and include the weakly screened energy of charging a sheet in vacuum. Of the band gaps, only the screened hybrid's and G₀W₀'s have that energy too, so a level just beyond another method's edge (a negative depth) can be inside a free sheet's gap. The screened hybrid's depths can be a few tenths of an eV too large, as its gap is mostly wider than G₀W₀'s and lacks spin–orbit coupling. A substrate or a dielectric would narrow the gap, and make donors and acceptors shallower. A carrier spreads over the cell if its mean weight on the outer half of the atoms is over 60% of that on all. A charge that is only such a carrier isn't counted, and a method that doesn't hold a charge has no value for its levels. A defect that is positive at mid-gap acts as a donor, and one that is negative as an acceptor, while a neutral one may still be a deep trap. There two charges are given where a level lies within 0.1 eV, and a neutral defect's spread carrier counts as given up. The screening length is 2π times the in-plane polarisability. One-electron levels are Kohn–Sham eigenvalues above that method's valence band, aligned by the far atoms with no charge correction. They're among the ten bands on either side of the last filled one, less those that spread over the cell. Without spin or spin–orbit coupling each holds two electrons. HSE06's solid reservoirs have r²SCAN+rVV10's cells, which are scaled to its own minimum unless they hold layers, chains or molecules. In a limit that is rich in one of the host's elements, the monolayer sets the other's, and no further compound is considered. A method in which the monolayer is unstable against its elements has no such limits. Heights count from the bent sheet, and nearest atoms are in Å from the defect's middle, with z along the normal. Moments are Hirshfeld's. A small v is a vacancy.", "notes": ["Ag_ad(0) has its shortest bond at 2.82 Å in r²SCAN+rVV10, which has dispersion, against HSE06's 3.06.", "At the charge +2, r²SCAN+rVV10 didn't hold a further hole at the defect.", "In r²SCAN+rVV10 the level to the charge -2 lies well inside the conduction band, and isn't listed."], "host_values": {"lattice_constants_Å": {"HSE06": [3.598], "r²SCAN+rVV10": [3.577], "rev-vdW-DF2": [3.61]}, "bonds_in_HSE06_Å": {"Ga–S": [2.33], "Ga–Ga": [2.46]}, "band_gap_eV": {"HSE06": 3.24, "screened hybrid": 4.29, "r²SCAN+rVV10": 2.81, "rev-vdW-DF2": 2.43, "r²SCAN+rVV10 with spin–orbit coupling": 2.8, "G₀W₀ from r²SCAN, on HSE06's structure": 4.25}, "valence_band_from_the_vacuum_eV": {"HSE06": -6.78, "screened hybrid": -7.34, "r²SCAN+rVV10": -6.49, "rev-vdW-DF2": -6.45, "r²SCAN+rVV10 with spin–orbit coupling": -6.49}, "static_screening_length_in_r²SCAN+rVV10_Å": 32.8, "carriers_trapped_by_the_perfect_sheet": {"about": "In the same cells and methods, the sheet with no defect was searched for a pair of holes or of electrons that traps itself, from joined atoms and broken bonds, and in HSE06 for a single carrier, from a few distortions. A positive depth means that they are lower trapped than in the band, and a negative one that the state is metastable. No barrier to trapping was calculated, and none of this was checked against a measurement.", "states": [{"carriers": "two electrons", "structure_in_HSE06": "Of the host's atoms, these have drawn together: Ga–Ga from 4.36 to 2.71 Å. Of the host's atoms, these have drawn apart: Ga–S from 2.33 to 3.26 Å and Ga–S from 2.33 to 3.27 Å.", "transition": "(0/-2)", "below_the_conduction_band_eV": {"HSE06": -0.64, "screened hybrid": -0.13, "r²SCAN+rVV10": -0.77}}, {"carriers": "a hole", "structure_in_HSE06": "No bond is made or broken. The largest moment is 0.12 μB, on Ga.", "transition": "(+1/0)", "above_the_valence_band_eV": {"HSE06": -0.27, "screened hybrid": 0.25}}, {"carriers": "two holes", "structure_in_HSE06": "Of the host's atoms, these have drawn apart: Ga–Ga from 2.46 to 4.32 Å.", "transition": "(+2/0)", "above_the_valence_band_eV": {"HSE06": -0.43, "screened hybrid": 0.01, "r²SCAN+rVV10": -0.83}}]}, "formation_energy_eV_per_formula_unit": {"HSE06": -1.55, "r²SCAN+rVV10": -1.46, "rev-vdW-DF2": -1.28}}, "formation_energy_when_neutral_eV": {"from fcc Ag": {"HSE06": 2.26, "r²SCAN+rVV10": 2.62, "rev-vdW-DF2": 2.26}}, "energy_released_as_the_free_neutral_atom_joins_the_sheet_eV": {"HSE06": 0.12, "r²SCAN+rVV10": 0.55, "rev-vdW-DF2": 0.5}, "charge_with_the_Fermi_level_at_mid_gap": {"HSE06": "+1", "screened hybrid": "+1", "r²SCAN+rVV10": "+1", "rev-vdW-DF2": "+1"}, "charges_stable_within_the_gap": {"HSE06": [1, 0], "screened hybrid": [1, 0, -1]}, "charge_transition_levels": [{"transition": "(+1/0)", "from_the_vacuum_eV": {"HSE06": -4.68, "screened hybrid": -4.69, "r²SCAN+rVV10": -4.74, "rev-vdW-DF2": -5.04, "r²SCAN+rVV10 with spin–orbit coupling": -4.74}, "above_the_valence_band_eV": {"HSE06": 2.1, "screened hybrid": 2.65, "r²SCAN+rVV10": 1.75, "rev-vdW-DF2": 1.41, "r²SCAN+rVV10 with spin–orbit coupling": 1.75}, "below_the_conduction_band_eV": {"HSE06": 1.14, "screened hybrid": 1.64, "r²SCAN+rVV10": 1.05, "rev-vdW-DF2": 1.02, "r²SCAN+rVV10 with spin–orbit coupling": 1.05}}, {"transition": "(0/-1)", "from_the_vacuum_eV": {"HSE06": -3.35, "screened hybrid": -3.26, "r²SCAN+rVV10": -3.44, "rev-vdW-DF2": -3.92, "r²SCAN+rVV10 with spin–orbit coupling": -3.44}, "above_the_valence_band_eV": {"HSE06": 3.42, "screened hybrid": 4.07, "r²SCAN+rVV10": 3.06, "rev-vdW-DF2": 2.53, "r²SCAN+rVV10 with spin–orbit coupling": 3.05}, "below_the_conduction_band_eV": {"HSE06": -0.19, "screened hybrid": 0.22, "r²SCAN+rVV10": -0.25, "rev-vdW-DF2": -0.1, "r²SCAN+rVV10 with spin–orbit coupling": -0.25}}], "agreement_of_the_methods": "HSE06, r²SCAN+rVV10 and rev-vdW-DF2 agree on the sign of the formation energy from the elements, and span 0.36 eV, or 14% of the largest. HSE06, screened hybrid, r²SCAN+rVV10 and rev-vdW-DF2 agree on its charge at mid-gap. From the vacuum, the 4 functionals' (+1/0) levels span 0.36 eV, or 11% of HSE06's gap. From the vacuum, the 4 functionals' (0/-1) levels span 0.66 eV, or 20% of HSE06's gap.", "states": [{"charge": 1, "method": "HSE06", "net_spin_μB": 0, "structure": "One Ag lies 1.70 Å beyond the sheet's outer plane of atoms, in a hollow, with 3 S at 2.67 Å.", "Bader_charges_e": ["Ag +0.60"], "one_electron_levels_in_the_gap_eV": {"HSE06": ["2.64: empty, 50% on Ag, 25% on Ga, 24% on S"], "r²SCAN+rVV10 with spin–orbit coupling": ["2.15 (×2): empty"]}, "charge_correction_eV": 0.89, "nearest_atoms": ["Ag 0.00 0.00 3.93", "S 1.77 1.02 2.21", "S 0.00 -2.04 2.21", "S -1.77 1.02 2.21", "Ga 1.84 -1.06 1.11", "Ga 0.00 2.12 1.11", "Ga -1.84 -1.06 1.11"], "next_states_found": [{"higher_by_eV": {"HSE06": 0.07}, "net_spin_μB": 0, "structure": "One Ag lies 1.76 Å beyond the sheet's outer plane of atoms, in line with a site of Ga along the normal, with 3 S at 2.70 Å and 1 Ga at 3.00 Å."}]}, {"charge": 0, "method": "HSE06", "net_spin_μB": 1, "structure": "One Ag lies 2.26 Å beyond the sheet's outer plane of atoms, in a hollow, with 3 S at 3.06 Å.", "largest_moments_μB": ["Ag 0.68"], "Bader_charges_e": ["Ag +0.10"], "one_electron_levels_in_the_gap_eV": {"HSE06": ["2.38: up, filled, 67% on Ag, 19% on S, 15% on Ga"], "r²SCAN+rVV10 with spin–orbit coupling": ["2.21: filled", "2.74: empty"]}, "nearest_atoms": ["Ag 0.00 0.00 4.57", "S 1.79 1.03 2.31", "S -1.80 1.03 2.32", "S 0.00 -2.08 2.31", "Ga 0.00 2.07 1.24", "Ga 1.80 -1.05 1.24", "Ga -1.80 -1.05 1.24"]}, {"charge": -1, "method": "HSE06", "net_spin_μB": 0, "structure": "One Ag lies 2.23 Å beyond the sheet's outer plane of atoms, leaning from its nearest atom, with 1 S at 2.52 Å.", "Bader_charges_e": ["Ag +0.11"], "one_electron_levels_in_the_gap_eV": {"HSE06": ["0.05: filled, 64% on S, 35% on Ga", "2.47: filled, 42% on Ga, 29% on Ag, 29% on S"], "r²SCAN+rVV10 with spin–orbit coupling": ["2.46 (×2): filled"]}, "charge_correction_eV": 0.77, "nearest_atoms": ["Ag 0.00 0.00 4.62", "S 1.44 0.85 2.73", "S -0.21 -2.21 2.36", "S -2.04 0.96 2.36", "Ga 1.60 -1.04 1.38", "Ga -0.12 1.95 1.39"], "next_states_found": [{"higher_by_eV": {"HSE06": 0.08}, "net_spin_μB": 0, "structure": "One Ag lies 2.08 Å beyond the sheet's outer plane of atoms, in a hollow, with 3 S at 2.90 (×2) and 2.91 Å."}]}], "lowest_neutral_shapes_of_the_search": [{"method": "r²SCAN+rVV10, roughly, in the small cell", "above_the_lowest_eV": 0.0, "net_spin_μB": 1, "structure": "One Ag lies 1.97 Å beyond the sheet's outer plane of atoms, in a hollow, with 3 S at 2.83 (×2) and 2.86 Å."}, {"method": "r²SCAN+rVV10, roughly, in the small cell", "above_the_lowest_eV": 0.07, "net_spin_μB": 1, "structure": "One Ag lies 2.14 Å beyond the sheet's outer plane of atoms, with 2 S at 2.86 and 2.89 Å and 1 Ga at 3.26 Å."}, {"method": "r²SCAN+rVV10, roughly, in the small cell", "above_the_lowest_eV": 0.13, "net_spin_μB": 1, "structure": "One Ag lies 2.51 Å beyond the sheet's outer plane of atoms, in line with a site of S along the normal, with 1 S at 2.56 Å."}], "run_times": ["r²SCAN+rVV10 single point in our DFT code (48 atoms): 14 s on 4 vCPUs (AMD EPYC).", "r²SCAN+rVV10 rough relaxations of the search, up to eight in turn, in our DFT code, 17 runs (49 atoms): 28 to 10,776 s each on 4 vCPUs (AMD EPYC 9755).", "relaxations with a learned potential, and not DFT (49 atoms): 6 s on one shared H100.", "r²SCAN+rVV10 single point in our DFT code, 5 runs (144 to 145 atoms): 38 to 170 s each on 16 vCPUs (AMD EPYC, AMD EPYC 9755).", "r²SCAN+rVV10 relaxation in our DFT code, 17 runs (145 atoms): 111 to 896 s each on 16 vCPUs (AMD EPYC 9755, Intel Xeon 6975P-C).", "HSE06 single point in our DFT code (144 atoms): 14 s on one H200.", "HSE06 relaxation in our DFT code, 11 runs (145 atoms): 13 to 35 s each on one H100.", "HSE06 search for a lower electronic state in our DFT code, 5 runs (145 atoms): 39 to 185 s each on one H100.", "r²SCAN+rVV10 search for a lower electronic state in our DFT code, 4 runs (145 atoms): 398 to 910 s each on 16 vCPUs (AMD EPYC 9755).", "screened hybrid single point in our DFT code (144 atoms): 35 s on one H200.", "screened hybrid single point with a search for a lower electronic state in our DFT code, 3 runs (145 atoms): 44 to 120 s each on one H100.", "rev-vdW-DF2 single point in our DFT code (144 atoms): 43 s on 16 vCPUs (AMD EPYC).", "rev-vdW-DF2 relaxation with a search for a lower electronic state in our DFT code, 3 runs (145 atoms): 134 to 497 s each on 16 vCPUs (AMD EPYC 9755).", "r²SCAN+rVV10 spin–orbit single point in our DFT code (144 atoms): 12 s on one H200.", "r²SCAN+rVV10 spin–orbit single point with a search for a lower electronic state in our DFT code, 3 runs (145 atoms): 19 to 34 s each on one H100."]}